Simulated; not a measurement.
{"formula": "RbGeCl3", "space_group": "P2_1/m", "property": "spin–orbit splittings at the band edges", "method": {"name": "r²SCAN with spin–orbit coupling", "program": "dft", "known_error": "In our tests on 11 semiconductors with no atom heavier than tellurium, r²SCAN's split-off energies were typically 5% under the measured ones (in Carrier and Wei, arXiv:cond-mat/0403409), while its gaps are usually too narrow, and its spin splittings have had only one test against measurement (Sakano et al., arXiv:1205.3005)."}, "notes": ["The bands, and so the gap, were made self-consistent with spin–orbit coupling, with no atom moved.", "The crystal has an inversion, which with time reversal keeps every level twofold, so no band's spins are split.", "Coordinates of k are in the reciprocal axes of the conventional cell.", "The remaining notes are on the crystal's structure and ground state.", "The gap of a halide in r²SCAN+rVV10 is typically 25 to 35% too narrow, by our tests."], "values": {"r²SCAN_gap_without_the_coupling_eV": 4.03, "r²SCAN_gap_with_the_coupling_eV": 4.02, "valence_top_at": "near k = (0.5, 0.33, −0.5)", "conduction_bottom_at": "near k = (0.5, 0.17, −0.5)", "valence_spin_splitting_meV": 0, "valence_spin_splitting_coefficient_α_eV_Å": 0, "conduction_spin_splitting_meV": 0, "conduction_spin_splitting_coefficient_α_eV_Å": 0}, "measured": ["Measured: optical gap 3.9 eV (powder, UV-visible absorption edge)."], "structure": {"cell": {"a": 5.759, "b": 6.874, "c": 7.743, "beta": 105.28}, "sites": [["Rb", "2e", 0.177, 0.25, 0.2901], ["Ge", "2e", 0.4235, 0.25, 0.8811], ["Cl", "2e", 0.8239, 0.25, 0.8679], ["Cl", "4f", 0.3078, 0.0022, 0.6745]], "relaxed_in": "r²SCAN+rVV10", "starting_structure": "a measured one from the Crystallography Open Database"}, "ground_state": {"method": "r²SCAN+rVV10", "program": "dft", "energy_above_hull_meV_per_atom": 0, "magnetic_order": "none"}, "notes_on_the_results": {"notes": ["Without the coupling, neither edge is a threefold level that lies clear of the other bands, so no split-off energy is given."]}, "run_times": {"this_property": ["r²SCAN single point, 2 runs (10 atoms): 10 s (36 k-points) and 23 s (150 k-points) on 4 vCPUs (AMD EPYC).", "r²SCAN single point with band energies (10 atoms, 36 k-points, bands at 100 k-points): 9 s on 16 vCPUs (AMD EPYC).", "r²SCAN single point with band energies, 2 runs (10 atoms, 36 k-points): 18 s (bands at 45 k-points) and 19 s (bands at 48 k-points) on 4 vCPUs (AMD EPYC).", "r²SCAN+SOC single point with band energies (10 atoms, 36 k-points, with a search for the band edges over many further k-points): 11 s on 16 vCPUs (AMD EPYC).", "Together these used 10 vCPU-minutes."]}}